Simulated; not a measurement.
{"material": "amorphous Ga₀.₅Si₀.₅O₁.₅N₀.₁₇ on GaN", "family": "amorphous insulators on GaN and silicon carbide", "design": {"channel": "GaN", "host": "Si", "guest": "Ga", "share": 0.5, "nitrogen": 0.1}, "what": "one cell of amorphous Ga₀.₅Si₀.₅O₁.₅N₀.₁₇", "formula": "Ga23N7O70Si23", "method": "Quenched from the melt with the learned potential PET-MAD, which also gave the vibrations, and relaxed with its cell in r²SCAN (our DFT code). The gap with vibrations is from one snapshot, so its difference from the gap at rest is noisy. A gap is at Γ. It passes over one filled level for every 20 anions, and up to as many empty ones that are spread over fewer than ten atoms. The optical permittivity is from r²SCAN in VASP.", "check_against_measurements": {"summary": "Barriers for holes were compared with 18 photoemission values from three groups, mostly of simple oxides on GaN. A change of insulator within one group's values was 0.63 eV off, against 1.03 eV for predicting no change, but among the metal oxides alone it was hardly better than predicting no change. Barriers for electrons failed the same check (1.6 eV off, no better than no change), and oxynitrides, the interface's own dipole and the other properties are unchecked.", "properties": {"barrier for holes": {"bar": "missed, with an error in a change of 0.63 eV, where 0.5 was allowed and predicting no change gives 1.03", "least_change_taken_as_resolved": "0.65 eV"}}, "failed": {"barrier for electrons": "an error in a change of 1.63 eV, against a bar of 0.50 and 1.60 for predicting no change"}}, "known_limit": "Against 12 measured cases on GaN and SiC, ten of this method's conduction edges were within about 0.8 eV, as often high as low. MgO's was about 3 eV too low, and that of an oxide of Al and Ti 1.5 eV too high. So a change in the barrier for electrons between insulators was no better than predicting none.", "caveats": ["By our own rule, a cell is partly crystallised if its cations' strongest Bragg peak is over half a perfect crystal's. Glassy ones have 0.15 to 0.4 of it, and some lie between.", "The hybrid's gaps of these glasses can miss those of real films by about 2 eV either way. Silica's is 9.9 eV against a measured 8.9 (Afanas'ev and Stesmans, 2000), and MgO's barriers on GaN are 2.3 eV for holes and 0.1 for electrons, against a measured 1.2 and 2.8 (Supardan and colleagues, 2019)."], "quench_ps": 14.1, "partly_crystallised": false, "density_g_cm3": 3.333, "optical_permittivity_zz": 2.666, "gap_ev": {"r2scan": 3.379, "hse06": 4.516, "dielectric_dependent_pbe0": 6.551, "dielectric_dependent_pbe0_with_vibrations": 6.206}, "cations": {"Ga": {"anions_around": 4.174, "median_bond_angstrom": 1.878}, "Si": {"anions_around": 4.0, "median_bond_angstrom": 1.623}}, "largest_force_left_ev_angstrom": 0.034, "structure_from_learned_potential": {"lattice_angstrom": [[12.028, 0.0, 0.0], [0.0, 12.028, 0.0], [0.0, 0.0, 12.028]], "sites_fractional": [["O", 0.6624, 0.263, 0.2877], ["O", 0.1003, 0.0513, 0.4358], ["O", 0.8247, 0.0477, 0.7418], ["Si", 0.5831, 0.703, 0.7837], ["Si", 0.2746, 0.9004, 0.644], ["Ga", 0.4179, 0.3419, 0.8591], ["Ga", 0.1734, 0.7196, 0.8207], ["O", 0.7627, 0.3917, 0.8052], ["N", 0.2705, 0.237, 0.3666], ["O", 0.7774, 0.8651, 0.4889], ["Si", 0.9345, 0.6156, 0.2861], ["Ga", 0.3415, 0.1863, 0.0646], ["Si", 0.8814, 0.7801, 0.4778], ["Si", 0.7066, 0.4372, 0.0641], ["O", 0.0816, 0.3399, 0.7695], ["O", 0.8017, 0.775, 0.9981], ["Ga", 0.3515, 0.6008, 0.0303], ["O", 0.2529, 0.0263, 0.6846], ["Ga", 0.1342, 0.1985, 0.437], ["O", 0.175, 0.9214, 0.0326], ["O", 0.4906, 0.1641, 0.3519], ["Ga", 0.0594, 0.86, 0.964], ["Ga", 0.0739, 0.5717, 0.0276], ["O", 0.2934, 0.8462, 0.2021], ["Ga", 0.7945, 0.5291, 0.8504], ["Si", 0.2927, 0.9287, 0.0947], ["Ga", 0.3658, 0.5665, 0.6963], ["Si", 0.6664, 0.3145, 0.8564], ["O", 0.9667, 0.2985, 0.2376], ["O", 0.3618, 0.1995, 0.7483], ["O", 0.2275, 0.2535, 0.9552], ["O", 0.184, 0.4485, 0.3019], ["Ga", 0.9559, 0.9286, 0.7513], ["O", 0.9789, 0.2676, 0.0164], ["O", 0.4938, 0.6054, 0.768], ["O", 0.2779, 0.6499, 0.3059], ["O", 0.1488, 0.4734, 0.9337], ["Ga", 0.7459, 0.2175, 0.4023], ["O", 0.2017, 0.5976, 0.7289], ["O", 0.6594, 0.6964, 0.1375], ["O", 0.9995, 0.4696, 0.1037], ["O", 0.8061, 0.3663, 0.1162], ["Ga", 0.239, 0.3918, 0.0286], ["Si", 0.7037, 0.9717, 0.4532], ["Si", 0.2788, 0.3507, 0.2822], ["Si", 0.3685, 0.1407, 0.4033], ["O", 0.7177, 0.9705, 0.9133], ["Si", 0.7771, 0.6684, 0.0763], ["O", 0.3733, 0.1501, 0.5403], ["O", 0.5999, 0.0638, 0.7429], ["O", 0.871, 0.7041, 0.5907], ["O", 0.6865, 0.966, 0.3208], ["O", 0.178, 0.8722, 0.5565], ["O", 0.5746, 0.577, 0.3714], ["Si", 0.0681, 0.9451, 0.514], ["O", 0.2112, 0.5653, 0.1161], ["Si", 0.8422, 0.7011, 0.7224], ["Ga", 0.389, 0.827, 0.8706], ["Si", 0.5604, 0.1919, 0.2401], ["O", 0.8734, 0.6956, 0.374], ["O", 0.7125, 0.1884, 0.8724], ["O", 0.4748, 0.2495, 0.1508], ["N", 0.4377, 0.6736, 0.1468], ["O", 0.8379, 0.3274, 0.4244], ["O", 0.0663, 0.6405, 0.2612], ["Ga", 0.4635, 0.6415, 0.446], ["O", 0.7122, 0.652, 0.7698], ["O", 0.394, 0.8806, 0.0146], ["O", 0.084, 0.8522, 0.811], ["O", 0.0729, 0.7021, 0.9568], ["O", 0.5781, 0.9575, 0.51], ["O", 0.0526, 0.3218, 0.4339], ["Si", 0.6613, 0.9723, 0.1895], ["O", 0.9334, 0.9438, 0.9599], ["N", 0.9907, 0.9926, 0.6187], ["O", 0.4381, 0.958, 0.8012], ["Si", 0.0588, 0.2246, 0.696], ["Ga", 0.5269, 0.7836, 0.0643], ["O", 0.2881, 0.8089, 0.7456], ["O", 0.5418, 0.7602, 0.9059], ["Ga", 0.1766, 0.4564, 0.7834], ["O", 0.1733, 0.2127, 0.6137], ["O", 0.3061, 0.6951, 0.9181], ["N", 0.3892, 0.4442, 0.0017], ["O", 0.328, 0.4278, 0.7627], ["O", 0.6122, 0.0941, 0.1655], ["Ga", 0.4403, 0.9092, 0.4349], ["Ga", 0.0809, 0.2362, 0.9146], ["O", 0.5634, 0.8905, 0.1582], ["Si", 0.8076, 0.911, 0.9961], ["Ga", 0.4676, 0.4011, 0.1351], ["Ga", 0.5319, 0.9359, 0.6662], ["Ga", 0.4616, 0.1073, 0.8237], ["N", 0.4433, 0.7741, 0.3656], ["O", 0.3468, 0.0113, 0.3784], ["O", 0.6355, 0.359, 0.9818], ["Si", 0.9404, 0.3491, 0.1155], ["Ga", 0.5699, 0.6084, 0.228], ["O", 0.0602, 0.1386, 0.802], ["O", 0.6064, 0.4713, 0.1543], ["Si", 0.717, 0.0665, 0.8173], ["O", 0.933, 0.4917, 0.333], ["N", 0.7577, 0.552, 0.9987], ["O", 0.8722, 0.6456, 0.1688], ["O", 0.2521, 0.3018, 0.154], ["O", 0.3971, 0.8972, 0.5858], ["Ga", 0.8766, 0.0965, 0.5981], ["Si", 0.2923, 0.1488, 0.6465], ["O", 0.3802, 0.5848, 0.5509], ["O", 0.776, 0.9519, 0.1208], ["O", 0.551, 0.3204, 0.7892], ["Si", 0.9488, 0.3598, 0.3595], ["O", 0.9094, 0.5995, 0.7811], ["O", 0.9491, 0.2284, 0.6242], ["Si", 0.362, 0.7443, 0.2554], ["Si", 0.1825, 0.5734, 0.2535], ["O", 0.5836, 0.7985, 0.6922], ["O", 0.4407, 0.1999, 0.9436], ["N", 0.7637, 0.0944, 0.4901], ["O", 0.3184, 0.0552, 0.127], ["O", 0.9956, 0.8471, 0.4518], ["O", 0.8515, 0.8217, 0.774], ["O", 0.3935, 0.4213, 0.268]]}, "structure_after_r2scan": {"lattice_angstrom": [[11.956, 0.294, 0.095], [0.294, 12.04, 0.193], [0.095, 0.193, 12.013]], "sites_fractional": [["O", 0.6546, 0.2667, 0.2813], ["O", 0.0992, 0.0522, 0.4318], ["O", 0.8198, 0.0436, 0.7379], ["Si", 0.5877, 0.7033, 0.7833], ["Si", 0.2758, 0.8965, 0.641], ["Ga", 0.4278, 0.3548, 0.8687], ["Ga", 0.1755, 0.7216, 0.8235], ["O", 0.7745, 0.3886, 0.8096], ["N", 0.2689, 0.2343, 0.3663], ["O", 0.7827, 0.8694, 0.4993], ["Si", 0.9305, 0.6202, 0.2877], ["Ga", 0.3435, 0.1894, 0.0617], ["Si", 0.8878, 0.7822, 0.4805], ["Si", 0.7086, 0.4344, 0.0656], ["O", 0.0826, 0.3455, 0.7641], ["O", 0.7969, 0.7708, 0.9924], ["Ga", 0.3516, 0.6032, 0.0354], ["O", 0.2479, 0.0209, 0.6816], ["Ga", 0.1322, 0.1978, 0.438], ["O", 0.1699, 0.9294, 0.032], ["O", 0.493, 0.1572, 0.3511], ["Ga", 0.0607, 0.8653, 0.9639], ["Ga", 0.0701, 0.575, 0.0288], ["O", 0.2885, 0.8503, 0.2033], ["Ga", 0.803, 0.5243, 0.8532], ["Si", 0.288, 0.9325, 0.093], ["Ga", 0.3677, 0.5696, 0.701], ["Si", 0.6725, 0.3177, 0.8566], ["O", 0.9737, 0.3015, 0.2441], ["O", 0.3525, 0.194, 0.7431], ["O", 0.232, 0.26, 0.956], ["O", 0.182, 0.4504, 0.3067], ["Ga", 0.9522, 0.9261, 0.7493], ["O", 0.9884, 0.2701, 0.022], ["O", 0.4969, 0.6123, 0.7635], ["O", 0.2743, 0.6498, 0.3051], ["O", 0.1448, 0.4779, 0.9316], ["Ga", 0.7396, 0.2222, 0.397], ["O", 0.2014, 0.6032, 0.7304], ["O", 0.655, 0.6936, 0.1376], ["O", 0.9999, 0.4711, 0.1061], ["O", 0.8101, 0.3641, 0.1225], ["Ga", 0.2388, 0.3974, 0.0281], ["Si", 0.7049, 0.9736, 0.4533], ["Si", 0.2769, 0.3496, 0.2826], ["Si", 0.3693, 0.1349, 0.4018], ["O", 0.7097, 0.9702, 0.9134], ["Si", 0.7742, 0.6654, 0.0747], ["O", 0.3721, 0.1389, 0.5385], ["O", 0.5948, 0.0672, 0.7404], ["O", 0.8836, 0.6999, 0.592], ["O", 0.6875, 0.9538, 0.3223], ["O", 0.1823, 0.8694, 0.5532], ["O", 0.5728, 0.5635, 0.3703], ["Si", 0.0695, 0.9447, 0.5112], ["O", 0.21, 0.5655, 0.117], ["Si", 0.8496, 0.6968, 0.7236], ["Ga", 0.3893, 0.8256, 0.8696], ["Si", 0.5612, 0.1881, 0.2381], ["O", 0.8729, 0.7051, 0.3745], ["O", 0.7099, 0.187, 0.8672], ["O", 0.473, 0.2448, 0.1473], ["N", 0.4352, 0.675, 0.148], ["O", 0.828, 0.3302, 0.4193], ["O", 0.0621, 0.6427, 0.2609], ["Ga", 0.4628, 0.6332, 0.447], ["O", 0.719, 0.6479, 0.7694], ["O", 0.39, 0.8792, 0.013], ["O", 0.0871, 0.8566, 0.8108], ["O", 0.0722, 0.7081, 0.9615], ["O", 0.5776, 0.9597, 0.5085], ["O", 0.0455, 0.3225, 0.4421], ["Si", 0.6627, 0.9649, 0.1905], ["O", 0.9264, 0.9412, 0.9521], ["N", 0.9913, 0.9923, 0.6169], ["O", 0.436, 0.9579, 0.7997], ["Si", 0.0547, 0.2295, 0.6967], ["Ga", 0.5249, 0.7858, 0.066], ["O", 0.2925, 0.8054, 0.7447], ["O", 0.5418, 0.755, 0.9068], ["Ga", 0.1748, 0.4601, 0.781], ["O", 0.1673, 0.2102, 0.6091], ["O", 0.3053, 0.6972, 0.921], ["N", 0.3901, 0.4465, 0.0048], ["O", 0.3304, 0.4313, 0.7689], ["O", 0.6227, 0.0926, 0.1671], ["Ga", 0.4447, 0.9026, 0.4334], ["Ga", 0.0877, 0.2406, 0.9142], ["O", 0.5613, 0.8943, 0.1545], ["Si", 0.8033, 0.9059, 0.9927], ["Ga", 0.4686, 0.3978, 0.1368], ["Ga", 0.5306, 0.9387, 0.6648], ["Ga", 0.4551, 0.107, 0.8217], ["N", 0.4407, 0.7684, 0.3656], ["O", 0.3506, 0.008, 0.3735], ["O", 0.643, 0.3565, 0.9844], ["Si", 0.9462, 0.3505, 0.1198], ["Ga", 0.5661, 0.6033, 0.2277], ["O", 0.0641, 0.1448, 0.8058], ["O", 0.6034, 0.469, 0.152], ["Si", 0.7111, 0.0664, 0.8145], ["O", 0.9274, 0.4961, 0.3375], ["N", 0.7591, 0.5496, 0.0003], ["O", 0.8685, 0.6478, 0.1696], ["O", 0.2513, 0.3064, 0.1548], ["O", 0.4006, 0.8917, 0.5843], ["Ga", 0.8747, 0.0997, 0.5955], ["Si", 0.2877, 0.1425, 0.6441], ["O", 0.3801, 0.5803, 0.5545], ["O", 0.7777, 0.9388, 0.1207], ["O", 0.5575, 0.3402, 0.7901], ["Si", 0.9443, 0.3627, 0.3629], ["O", 0.9198, 0.5944, 0.7868], ["O", 0.941, 0.2295, 0.6313], ["Si", 0.3578, 0.7447, 0.2572], ["Si", 0.1814, 0.5751, 0.2544], ["O", 0.5941, 0.8037, 0.6948], ["O", 0.4445, 0.2029, 0.9381], ["N", 0.7625, 0.096, 0.4838], ["O", 0.3152, 0.0573, 0.1203], ["O", 0.0004, 0.8476, 0.4516], ["O", 0.8544, 0.8167, 0.7718], ["O", 0.392, 0.4161, 0.2689]]}, "run_times": ["r²SCAN and HSE06 on the channel's crystal in our DFT code (4 atoms): 11 s on 16 vCPUs (Intel Xeon).", "melt, quench and vibrations of the glass with PET-MAD, 6 runs (123 atoms): 1,172 to 3,433 s each on 4 vCPUs (AMD EPYC, Intel Xeon).", "r²SCAN relaxation of the glass in our DFT code, 6 runs (123 atoms): 211 to 495 s each on 16 vCPUs (AMD EPYC, Intel Xeon).", "levels of the glass in our DFT code, once with HSE06 and twice with dielectric-dependent PBE0, 6 runs (123 atoms): 395 to 811 s each on 16 vCPUs (AMD EPYC, Intel Xeon).", "melt and quench of the insulator on the channel with PET-MAD, 10 runs (305 atoms): 1,363 to 1,988 s each on 16 vCPUs (AMD EPYC).", "r²SCAN relaxation of the stack in our DFT code, 10 runs (395 atoms): 344 to 1,067 s each on 16 vCPUs (Intel Xeon)."]}